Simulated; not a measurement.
{"formula": "AgBi3Te5", "space_group": "C2/m", "property": "point defect", "of": {"defect": "Bi vacancy", "site": ["Bi", "4i", 0.0295, 0, 0.2862]}, "method": {"name": "r²SCAN+rVV10 supercell at one k-point, searched from several starting structures in PBEsol, corrected for its size, and set against HSE06's band edges", "program": "VASP 6.6.1, with our DFT code for the band edges and the permittivity, and pydefect 0.10.1 for the correction"}, "notes": ["The remaining notes are on the crystal's structure and ground state.", "The ground state's band edges weren't searched for again with spin–orbit coupling, so its gap with that may be too wide. The ground state's two gaps alone don't show whether spin–orbit coupling has inverted the bands.", "r²SCAN+rVV10 puts Cu's and Ag's filled d levels too high, so such a compound's gap is typically 0.6 to 1.1 eV too narrow, and can close.", "With spin–orbit coupling a gap in r²SCAN+rVV10 is usually too narrow, unless the bands are inverted, so it needn't be nearer the real one than the gap without."], "caution": "Some of these results are doubtful; see the notes after them.", "structure": {"cell": {"a": 14.661, "b": 4.412, "c": 18.42, "beta": 94.15}, "sites": [["Ag", "2a", 0, 0, 0], ["Ag", "2d", 0, 0.5, 0.5], ["Bi", "4i", 0.0295, 0, 0.2862], ["Bi", "4i", 0.2424, 0, 0.6069], ["Bi", "4i", 0.2809, 0, 0.1058], ["Te", "4i", 0.0707, 0, 0.8623], ["Te", "4i", 0.1328, 0, 0.4476], ["Te", "4i", 0.3369, 0, 0.7592], ["Te", "4i", 0.357, 0, 0.9627], ["Te", "4i", 0.4084, 0, 0.3596]], "relaxed_in": "r²SCAN+rVV10", "starting_structure": "a guess, made by putting other elements into another crystal's structure, and relaxing or resizing it with learned potentials"}, "values": {"host_band_gap_eV": 0.6, "stable_charges": [1, -3], "further_charges_may_be_stable": true, "transition_levels": [{"charges": "+1/-3", "above_valence_band_eV": 0.01, "below_conduction_band_eV": 0.58}], "formation_energy_with_fermi_level_at_valence_band_top_eV": {"+1": 1.04, "-3": 1.1}, "formation_energy_with_fermi_level_in_mid_gap_eV": 0.2, "growth_for_these_energies": {"favours_the_defect": "most", "chemical_potentials_from_elements_at_0_K_eV": {"Bi": -0.67}, "in_equilibrium_with": ["the phases into which the crystal would decompose, in its place", "elemental Te", "solid Bi₂Te₃ from the Materials Project"]}, "opposite_growth": {"chemical_potentials_from_elements_at_0_K_eV": {"Bi": -0.3}, "in_equilibrium_with": ["the phases into which the crystal would decompose, in its place", "elemental Ag", "solid Ag₂Te from the Materials Project", "solid Bi₂Te₃ from the Materials Project"], "adds_to_formation_energy_eV": 0.37}}, "ground_state": {"method": "r²SCAN+rVV10", "program": "our DFT code", "energy_above_hull_meV_per_atom": 25, "magnetic_order": "none"}, "notes_on_the_results": {"notes": ["Charges from +1 to −3 were calculated, in a supercell of 54 atoms whose images lie 9.9 Å apart. There, at one mean-value k-point, away from Γ, VASP relaxed 33 defect structures with PBEsol, and then, with r²SCAN+rVV10, the best at each charge that the defect held. A relaxation stops, often at its first step in the second functional, once it is predicted to gain under 4 meV more in the first or 8 meV in the second, and that gain is counted. One that runs out of steps may have up to 50 meV left. The size correction (after Kumagai and Oba) uses a static permittivity taken as 40 to 172 by axis. In our DFT code's perturbation theory with r²SCAN a polar vibration is too near zero in frequency to fix the permittivity, and that vibration is taken as real and very soft. That functional gives this crystal a direct gap of only 0.48 eV, so the permittivity is a rough one, from a coarse k-mesh that avoids the points of high symmetry. Of three sites it is on the one that is lowest at a charge of −3, by 0.34 and 0.51 eV in PBEsol. Its other charges were started only there, and on another site its levels may differ.", "Aligned by the mean electrostatic potential, HSE06's valence-band top lies 0.19 eV below r²SCAN+rVV10's, and its conduction-band bottom 0.02 eV above r²SCAN+rVV10's, whose gap is 0.39 eV with the supercell's settings. These values leave out spin–orbit coupling, which narrows the ground state's gap by 0.34 eV. Unless it is said below, a deep level stays put while those edges move, so its depth changes by that edge's shift.", "The level (+1/−3) takes more than one electron at once, but there the charge 0 lies 0.03 eV higher by a hydrogen-like estimate, −1 lies 0.02 eV higher by a hydrogen-like estimate and −2 lies 0.01 eV higher by a hydrogen-like estimate, so near that a negative U isn't shown.", "At a charge of −3, its 6 nearest Te (at first 3.01 to 3.24 Å away) move by up to 0.1 Å outwards and 0.2 Å inwards. At a charge of +1, one Te atom nearby moves 2.7 Å, into the empty site, and then has 5 Te at 2.98 to 3.56 Å.", "At a charge of −1 it or the atoms near it can rearrange, but the best such structure that was found misses being stable by 0.44 eV where it comes nearest: one Te atom nearby moves 1.1 Å towards the site, and then has 1 Te at 2.80 Å, 2 Bi at 3.26 to 3.29 Å and 1 Ag at 3.32 Å, while one other Te atom moves 0.8 Å towards the site.", "These energies put the crystal 25 meV per atom above its competing phases of other formulas, which is within the functional's error, so it is taken as level with them, which narrows the chemical potentials' range or fixes them.", "At a charge of −1 at least one starting structure didn't settle, or rearranged the whole cell, and is left out. At a charge of −1 or above, the vacancy's holes can bond the anions around it in many ways. So further starting structures brought those anions together, or moved one towards the empty site. The most promising new structures, if any, were also relaxed in r²SCAN+rVV10, and count where it finds them clearly lower. A still lower one isn't ruled out.", "With the Fermi level less than 0.23 eV below the conduction-band bottom its energy is below zero, so it would form until it had pushed the Fermi level back.", "The level (+1/−3) lies so near the valence-band top that the charge +1 may not be stable. At a charge of +1 it has in effect become Te on Bi's site beside a vacancy of Te. No barrier to that change was calculated, so a plain vacancy may persist, with other levels. Only the nearest neighbours are listed, so longer bonds may be left out."], "on_the_method": {"known_error": "This sort of defect wasn't checked systematically, but donors' levels deeper than 0.1 eV were 0.4 eV from measured ones on average, and anion vacancies' 0.6 eV; formation energies were 0.5 eV off for Schottky and Frenkel pairs, nearly all in halides, and a like calculation of neutral oxygen vacancies was 0.8 eV off."}}, "run_times": {"this_property": ["Our DFT code, r²SCAN single point (18 atoms, 15 k-points): 10 s on 4 vCPUs (AMD EPYC).", "Our DFT code, r²SCAN single point (18 atoms, 80 k-points): 12 s on 16 vCPUs (AMD EPYC).", "Our DFT code, r²SCAN single point with band energies, 5 runs (18 atoms, 48 k-points): from 12 s (bands at 11 k-points) to 21 s (bands at 60 k-points) on 16 vCPUs (AMD EPYC), summing to 73 s.", "Our DFT code, r²SCAN single point with band energies (18 atoms, 40 k-points, bands at 4 k-points): 24 s on 4 vCPUs (AMD EPYC).", "Our DFT code, HSE06 single point with band energies (18 atoms, 24 k-points, bands at 4 k-points): 4.2 min on 32 vCPUs (AMD EPYC).", "Our DFT code, HSE06 single point (18 atoms, 24 k-points): 3.0 min on 32 vCPUs (AMD EPYC).", "Our DFT code, r²SCAN DFPT permittivity and Born charges with their ground state (18 atoms, 15 k-points): 5.8 min on 16 vCPUs (AMD EPYC).", "Our DFT code, r²SCAN DFPT Γ-point phonons with their ground state (18 atoms, 15 k-points): 33 min on 16 vCPUs (AMD EPYC).", "pydefect, finite-size charge corrections, 42 runs: 2 to 4 s each on 4 vCPUs, summing to 2.0 min.", "Its runs, timed or not, include those on the perfect crystal, and any on an element, but not those behind its hull of competing phases."]}}